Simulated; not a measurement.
{"formula": "Al2SnS4", "space_group": "Cccm", "property": "relaxed structure and formation energy", "method": {"name": "r²SCAN", "program": "dft", "known_error": "On compounds other than oxides and halides in our tests, it missed measured formation enthalpies by 0.06 eV per atom and volumes by 1.6% on average. Its competing phases and elements may have used any of our builds. Put on one zero, their energies agreed within 0.13 meV per atom in nine of ten, but about one magnetic run in fifty ended in another state."}, "notes": ["A learned potential took the relaxation's first steps, and DFT finished it. No distortion of lower symmetry was looked for, except any that an order of spins or orbitals brings, so the crystal may be unstable against one.", "The values with spin–orbit coupling rest on a further run, with no atom moved. All the others leave it out.", "The hull is built from a list of measured and predicted phases of these elements, in the same method. Most of those were relaxed by a learned potential and then loosely by DFT, which in a few left the potential's cell as it was.", "A label such as S1 counts that element's sites, in the structure's order.", "The formation energy is relative to fcc Al, grey Sn and orthorhombic S₈.", "Our list of phases has no other structure of this formula, so none was compared.", "The gap in r²SCAN is typically 20 to 30% too narrow, by our tests."], "values": {"formation_energy_eV_per_atom": -1.009, "energy_above_hull_meV_per_atom": 38, "cohesive_energy_eV_per_atom": 4.19, "band_gap_eV": 2.26, "gap_is_direct": true, "least_direct_gap_eV": 2.26, "density_g_per_cm3": 3.14, "volume_Å3_per_atom": 22.71, "magnetic_order": "none", "formation_energy_with_spin_orbit_eV_per_atom": -1.004, "band_gap_with_spin_orbit_eV": 2.18, "least_direct_gap_with_spin_orbit_eV": 2.18, "dimensions_of_bonding": 3, "is_polar": false, "nearest_neighbours_Å": {"Al–S": 2.24, "Sn–S": 3.06}, "neighbours": {"Al": "4 S (1 at 2.24, 2 at 2.26 and 1 at 2.29 Å) [AlS₄ tetrahedron, angles 97 to 120°]", "Sn": "8 S (4 at 3.06 and 4 at 3.11 Å)", "S1": "2 Al at 2.26 Å (82° apart) and 2 Sn at 3.11 Å", "S2": "2 Al at 2.24 and 2.29 Å (83° apart) and 2 Sn at 3.06 Å"}, "shortest_distances_of_other_pairs_Å": {"Al–Al": 2.96, "Al–Sn": 3.75}, "lowest_mixture_of_other_formulas": [{"formula": "Al4SnS7", "space_group": "Pc", "share_of_atoms": 0.571, "formation_energy_eV_per_atom": -1.135, "structure_is_by_analogy": true}, {"formula": "Al2Sn2S5", "space_group": "Pna2_1", "share_of_atoms": 0.429, "formation_energy_eV_per_atom": -0.928, "structure_is_by_analogy": true}], "energy_above_that_mixture_meV_per_atom": 38}, "structure": {"cell": {"a": 5.939, "b": 10.338, "c": 10.358}, "sites": [["Al", "8l", 0.0013, 0.2622, 0], ["Sn", "4a", 0, 0, 0.25], ["S", "8k", 0.25, 0.25, 0.1651], ["S", "8l", 0.2312, 0.9141, 0]], "relaxed_in": "r²SCAN", "before_relaxation": {"source": "a guess, made by putting other elements into another crystal's structure, and relaxing or resizing it with learned potentials", "space_group": "Cccm", "cell": {"a": 5.914, "b": 10.293, "c": 10.335}, "sites": [["Al", "8l", 0.0014, 0.2628, 0], ["Sn", "4a", 0, 0, 0.25], ["S", "8k", 0.25, 0.25, 0.166], ["S", "8l", 0.2306, 0.9153, 0]]}}, "notes_on_the_results": {"notes": ["Through its 4 S, Al shares edges with 2 Al and 2 Sn, and corners with 4 Sn. Through its 8 S, Sn shares edges with 4 Al and 2 Sn, and corners with 8 Al and 4 Sn.", "The relaxed crystal is itself among the listed phases, one built by analogy with a form of PbAl₂S₄.", "No moments survive from a start with parallel spins.", "The band gap is direct, at the zone-boundary point k = (0, 1, 0). Here k is in the reciprocal axes of the conventional cell."]}, "run_times": {"relaxation_and_ground_state": ["The learned potential PET-MAD, first guess at the structure, which DFT may not use (14 atoms): 11 s on 4 vCPUs (AMD EPYC).", "r²SCAN single point, 2 runs (14 atoms): 9 s (24 k-points) and 11 s (32 k-points, spin-polarised) on 4 vCPUs (AMD EPYC).", "r²SCAN relaxation (14 atoms, 32 k-points, 6 steps): 14 s on 4 vCPUs (AMD EPYC).", "r²SCAN relaxation (14 atoms, 120 k-points, 2 steps): 9 s on 16 vCPUs (AMD EPYC).", "r²SCAN single point with band energies (14 atoms, 32 k-points, bands at 56 k-points): 7 s on 16 vCPUs (AMD EPYC).", "r²SCAN single point with band energies (14 atoms, 32 k-points, bands at 4 k-points): 9 s on 4 vCPUs (AMD EPYC).", "r²SCAN+SOC single point with band energies (14 atoms, 24 k-points, bands at 10 k-points): 11 s on 16 vCPUs (AMD EPYC).", "Together these used 11 vCPU-minutes."]}}